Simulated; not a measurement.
{"formula": "Ba2Sb", "space_group": "I4/mmm", "property": "phonon-limited electrical resistivity", "method": {"name": "Harmonic phonons and their coupling to the electrons by linear response in r²SCAN, without spin–orbit coupling, and then the Boltzmann equation, whose result our own script scales to the converged plasma energy", "program": "dft", "known_error": "In our tests it gave 0.35 to 1.6 times the measured resistivities of 37 compounds, and typically 0.85 times."}, "notes": ["The mesh of phonons stands for a supercell 15 Å wide. The electrons' smearing of 0.4 eV, with which the phonons were calculated, can hide a weak charge-density wave. For the sums over the Fermi surface, the phonons and their coupling were interpolated onto a much denser mesh.", "The resistivity that is given without an axis is the inverse of the conductivity's mean over directions, the mean free path is a mean too, and the plasma energy a root mean square.", "In our tests on 20 superconductors, λ in r²SCAN was typically 1.5 times the value inferred from experiment."], "caution": "Some of these results are doubtful; see the notes after them.", "structure": {"cell": {"a": 5.195, "c": 18.937}, "sites": [["Ba", "4c", 0, 0.5, 0], ["Ba", "4e", 0, 0, 0.1803], ["Sb", "4e", 0, 0, 0.3661]], "relaxed_in": "r²SCAN+rVV10", "starting_structure": "a calculated one from the Materials Project"}, "values": {"resistivity_300K_microohm_cm": 110, "resistivity_by_axis_300K_microohm_cm": {"a": 77, "c": 1100}, "resistivity_rise_300K_percent_per_K": 0.34, "resistivity_77K_microohm_cm": 26, "resistivity_of_8nm_wire_along_best_of_three_axes_300K_microohm_cm": 120, "current_weighted_mean_free_path_300K_nm": 5.7, "drude_lifetime_300K_fs": 12, "electronic_thermal_conductivity_by_wiedemann_franz_300K_W_per_m_K": 6.6, "plasma_energy_eV": 1.9, "plasma_energy_by_axis_eV": {"a": 2.4, "c": 0.53}, "root_mean_square_fermi_speed_1e6_m_per_s": 0.38, "states_of_both_spins_at_fermi_level_per_eV_per_atom": 0.43, "electron_phonon_coupling_lambda": 0.37, "transport_electron_phonon_coupling": 0.42, "phonon_energy_below_which_half_of_the_transport_coupling_lies_meV": 5.5, "phonon_energy_below_which_half_of_the_resistivity_at_77K_lies_meV": 5.3}, "ground_state": {"method": "r²SCAN+rVV10", "program": "dft", "energy_above_hull_meV_per_atom": 22, "magnetic_order": "none", "kind_of_order_is_decided_in_this_method": false}, "notes_on_the_results": {"notes": ["The values aren't for the structure given, but for the one to which it relaxes again in r²SCAN without dispersion forces, where its volume is 2.4% larger.", "In μΩ cm, the resistivity is 1207 times the transport coupling, λ_tr, over the square of the plasma energy in eV, times 0.99 for how fully 300 K excites the phonons, and times 0.83 for the rest: the current favours the states that scatter least, and the bands change within kT of the Fermi level. The rise with temperature and the value at 77 K are by Ziman's formula, which at 77 K lay 10 to 80% above the full Boltzmann equation in our tests.", "The wire is a square one along a, the best of three directions at right angles, whose walls scatter every electron diffusely. Wires in other directions may differ: in our two tests on cubic metals, they gave up to 7% more in NiAl, and about twice as much in ReO₃.", "The mean free path isn't scaled to the converged plasma energy, and its convergence with the mesh for the Fermi surface wasn't checked. With an eighth of the points on the mesh for the Fermi surface, the resistivity comes out 7% lower, and changes by up to 8% along single directions, and the wire's differs by 5%. That is usually mostly the coarser mesh's own error, and no error bar. The full mesh's density of states is within 3% of the converged one. The phonons' own mesh wasn't refined. The phonons were calculated directly at none of the wavevectors that would double the primitive cell, so an instability there could be missed.", "The remaining notes are on the crystal's structure and ground state.", "The magnetic order is undecided, since the lowest states are too close to rank with confidence."]}, "run_times": {"this_property": ["r²SCAN single point (6 atoms, 36 k-points): 5 s on 4 vCPUs (AMD EPYC).", "r²SCAN relaxation (6 atoms, 147 k-points, 5 steps): 9 s on 4 vCPUs (AMD EPYC).", "r²SCAN relaxation (6 atoms, 392 k-points, 2 steps): 11 s on 16 vCPUs (AMD EPYC).", "r²SCAN DFPT electron–phonon coupling with its ground state, Boltzmann resistivity and Eliashberg equations (6 atoms, 72 k-points, 9-point q-mesh, 1,944-point fine k- and q-mesh): 16 min on 16 vCPUs (AMD EPYC).", "Together these used 4.2 vCPU-hours."]}}